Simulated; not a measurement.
{"property": "capture of carriers at a defect's level", "host": "tetragonal SrTiO₃", "formula": "SrTiO3", "space_group": "I4/mcm", "defect": "Ru on a site of Ti", "symbol": "Ru_Ti", "level": "(0/-1)", "series": ["Capture at the levels of Ru_Ti in tetragonal SrTiO₃", "Capture at the (0/-1) level of Ru_Ti in tetragonal SrTiO₃, alone and with a neighbouring defect", "Capture at the (0/-1) level of defects on a site of Ti in tetragonal SrTiO₃", "Capture at the (0/-1) level of Ru on a cation's site, in several hosts"], "method": "Every value is calculated by DFT, and not measured, in our plane-wave PAW DFT code. Each is under its method's name: the screened hybrid HSE06; DD-r²SCAN, which is r²SCAN with a share of 1/ε∞ = 0.177 of unscreened exact exchange; the middle-range hybrid HISS; or plain r²SCAN, whose gap is too narrow. The cell has 130 sites, on r²SCAN's lattice, with one mean-value k-point and smooth cutoffs centred on 510 eV (HSE06 and HISS) and 540 eV (DD-r²SCAN and r²SCAN). Each charge's start came from a search of many sites, shapes and spins in r²SCAN and HSE06. HSE06 relaxed those starts. To find two states that a downhill path joins, one charge's structure is then given the other charge and relaxed. Each method relaxed both states at those spins, and followed each along the line through the minima, with closed shells kept unpolarised. Lower electronic states were searched for at both minima's structures, and not at the other points. The points take a looser SCF tolerance than the default, which moved a test's energy by under 0.2 meV. Where the carrier leaves its orbital on the defect, the difference of the two curves is extended as a straight line. Levels have Kumagai and Oba's correction (Phys. Rev. B 89, 195205), and count from that method's own band edges. The ions beyond the cell are added, as a second vibration that a point charge displaces, to the relaxation energies, Huang–Rhys factors, light, barriers and cross-sections. Cross-sections follow Alkauskas, Yan and Van de Walle (Phys. Rev. B 90, 075202), on each method's anharmonic curves. All take HSE06's electron–phonon coupling with the bands within 26 meV of the edge, uncorrected for the cell's charge, and a point charge's Sommerfeld factor at HSE06's harmonic mean mass. That analysis is by our own code. There is no spin–orbit coupling, dispersion term, vibrational entropy or narrowing of the gap by vibrations.", "lab_check": {"result": "This kind missed most of the marks that were set before it was compared with measurements. Only its levels passed. The figures are HSE06's, mostly for Si, Ge and GaN, and no gate oxide or silicon nitride was checked.", "levels": "Passed in HSE06 and DD-r²SCAN, and missed in the other two. 55 of 57 were found, and missed by 0.13 eV on average (10% of the gap), and by up to 0.67. DD-r²SCAN's missed by 0.13, HISS's by 0.18 and r²SCAN's by 0.28. Differences within a host missed by 0.14 eV, which is 90% of their mean size, though those over 0.2 eV had the right sign in 93% of pairs. The only three in oxides (Ga₂O₃ and ZnO) were all about 0.4 eV too shallow (34 to 71% of their depth). HSE06's gaps of GaN and AlN are 8% too narrow, and the other hybrids' 5 to 16% too wide. Oxides' gaps may be further off.", "relaxation_energies": "Missed. 20 were too large by 0.17 eV on average (53% of the measured mean), as an offset and not a factor, and the other hybrids' were larger still. In GaN about 0.07 eV of that comes from how the measured ones are defined. Changes within a host were good to 28%, and those over 0.1 eV had the right sign in 96% of pairs. Ten phonon energies were 37% too low, largely as they leave out the ions beyond the cell.", "light": "Missed. All 16 energies were too low, by 0.45 eV on average (17%; DD-r²SCAN's missed by 12% and HISS's by 11%) and by up to 1.3 in ZnO, though changes over 0.2 eV within a host all had the right sign. Ten widths in GaN were within 11% on average, but their order was unreliable.", "cross_sections": "Missed badly. 30 of 44 got a value. The 16 that release under three times their relaxation energy were off by a median factor of 10, and by up to 10⁵. The other 14 were off by a median factor of about 6,000, and by up to 10¹⁰ or more, nearly all too low, as were all 7 at attractive centres.", "barriers": "Missed. The cross-sections' own had a value for only 11, which missed by 0.02 eV on average, or as much as their size. Of the 16 classical barriers on the curves, 8 were under 0.1 eV, and the rest were 0.12 to 2.3 eV. So a high barrier or a small cross-section here doesn't show that the real capture is slow."}, "known_error": "A random sample, of 69 levels of 25 defects, was repeated in HSE06 in a cell about twice as large, at one k-point. In gaps over 2 eV the levels moved by 0.3% of the gap on average, the relaxation energies by 1.5% of their mean and the barriers by 5% of theirs. In narrower gaps those were 1.3%, 7% and 27%, the last mostly in a few cases. Cross-sections typically moved under twofold, but at worst by over 10⁵ (in Ge). By the later, fuller set of those repeats, about one in nine distances between the minima, and one in seven Huang–Rhys factors, moved by 10% or more. Searching 26 crossings in all coordinates changed their barriers by about 20% of their mean, and lowered 5 by over 0.1 eV. In a small cell, VASP's HSE06 repeated 172 sums of the two relaxation energies to 0.3% of their mean in the wider gaps, and to 0.5% in the narrower. In one more it ended in another electronic state, and was 55% higher. A barrier that rests on an extended curve is rough. Searching 47 defects again, with three times the random moves, found a state that was over 0.1 eV lower at 5 of their 154 stable charges (3%), all in oxides.", "definitions": "Q is the mass-weighted distance along the straight line from the higher charge's minimum (x = 0) to the lower's (x = 1). A charge's relaxation energy is its energy at the other's structure above its own minimum. Its phonon energy is from the cell's curvature along Q about that minimum, and its Huang–Rhys factor counts the phonons in its relaxation. A barrier on the curves is the least classical energy at which the two states meet, with the carrier at its band's edge. Tunnelling or a crossing off the line can make a real activation energy far lower, and a repulsive centre's field adds to it. Marcus's is (released − λ)²/4λ, for the mean relaxation energy λ, where the two are within twofold. A capture is inverted if it releases more than the final charge's relaxation energy. Light's energies are vertical ones, between the level and that band's edge. They're given where they lie in the gap and both charges keep the carrier on the defect, and don't show that it glows. A width is at half height, for a Gaussian. It takes one vibration along the line for all those in the cell, and so is narrower than they would give wherever soft and stiff ones both take part. A cross-section is for direct capture by many phonons alone, into one final structure, and is the coefficient over √(3kT/m), with the density-of-states mass. It leaves out capture through excited or hydrogen-like states, other vibrations, Auger capture and light, so a real one can be far larger. The carrier is taken to be in its band, though many oxides trap holes by themselves. A host's atom between the sites, with an empty site beside it, has sometimes just swung aside by about 1 Å, with its bonds whole. A small v is a vacancy.", "notes_with_values_in_HSE06_unless_they_name_another_method": ["This host has a very soft polar vibration, so its values depend more than most on the cell and the lattice.", "Some of these results are doubtful; see the notes after them."], "band_gap_eV": {"HSE06": 3.35, "DD-r²SCAN": 3.75, "HISS": 4.06, "r²SCAN": 2.3}, "level_above_valence_band_eV": {"HSE06": 2.33, "DD-r²SCAN": 2.58, "HISS": 2.73, "r²SCAN": 1.71}, "distance_between_the_minima_u½Å": {"HSE06": 1.41, "DD-r²SCAN": 1.53, "HISS": 2.1, "r²SCAN": 1.59}, "longest_move_of_an_atom_Å": {"HSE06": 0.1, "DD-r²SCAN": 0.09, "HISS": 0.11, "r²SCAN": 0.08}, "part_of_each_relaxation_energy_from_ions_beyond_the_cell_eV": 0.31, "states": [{"charge": 0, "net_spin_μB": 2, "structure_in_HSE06": "One Ru lies on a 6-fold site of Ti, with 6 O at 1.90 to 2.01 Å.", "relaxation_energy_eV": {"HSE06": 0.82, "DD-r²SCAN": 0.82, "HISS": 0.95, "r²SCAN": 0.63}, "phonon_energy_meV": {"HSE06": 47, "DD-r²SCAN": 43, "HISS": 35, "r²SCAN": 34}, "Huang_Rhys_factor": {"HSE06": 14.0, "DD-r²SCAN": 15.0, "HISS": 22.0, "r²SCAN": 13.0}}, {"charge": -1, "net_spin_μB": 1, "structure_in_HSE06": "One Ru lies on a 6-fold site of Ti, with 6 O at 1.99 to 2.04 Å.", "relaxation_energy_eV": {"HSE06": 0.83, "DD-r²SCAN": 0.82, "HISS": 0.95, "r²SCAN": 0.63}, "phonon_energy_meV": {"HSE06": 49, "DD-r²SCAN": 44, "HISS": 36, "r²SCAN": 34}, "Huang_Rhys_factor": {"HSE06": 14.0, "DD-r²SCAN": 15.0, "HISS": 21.0, "r²SCAN": 13.0}}], "electron_capture": {"reaction": "Ru_Ti(0) + e⁻ → Ru_Ti(-1)", "centre": "neutral", "energy_released_eV": {"HSE06": 1.02, "DD-r²SCAN": 1.17, "HISS": 1.33, "r²SCAN": 0.59}, "barrier_rests_on_an_extended_curve_in": "HSE06, DD-r²SCAN and HISS", "barrier_on_the_curves_eV": {"HSE06": 0.01, "DD-r²SCAN": 0.04, "HISS": 0.04, "r²SCAN": 0.0}, "Marcus's_barrier_eV": {"HSE06": 0.01, "DD-r²SCAN": 0.04, "HISS": 0.04, "r²SCAN": 0.0}, "emitted_light_eV": {"HSE06": 0.19, "DD-r²SCAN": 0.35, "HISS": 0.37}, "absorbed_light_that_frees_the_carrier_eV": {"HSE06": 1.84, "DD-r²SCAN": 1.99, "HISS": 2.27, "r²SCAN": 1.21}, "doubts_on_the_cross_section": "The coupling was taken at a minimum beyond the stretch over which the curves follow one orbital, so it may be another orbital's.", "direct_multiphonon_cross_section_at_300_K_cm²": {"HSE06": 5e-15, "DD-r²SCAN": 3.5e-15, "HISS": 5.8e-15, "r²SCAN": 8.9e-15}, "its_range_among_the_hybrids_in_decades": 0.2, "in_HSE06": {"coupling_eV_per_u½Å": 0.038, "coupling_taken_at": "Ru_Ti(-1)", "Sommerfeld_factor_at_300_K": 1.0, "coefficient_at_300_K_cm³_per_s": 5.8e-08, "cross_section_cm²": {"150 K": 7e-15, "450 K": 4.1e-15}, "its_activation_energy_near_300_K_eV": -0.01}}, "hole_capture": {"reaction": "Ru_Ti(-1) + h⁺ → Ru_Ti(0)", "centre": "attractive", "energy_released_eV": {"HSE06": 2.33, "DD-r²SCAN": 2.58, "HISS": 2.73, "r²SCAN": 1.71}, "barrier_rests_on_an_extended_curve_in": "HSE06, DD-r²SCAN, HISS and r²SCAN", "Marcus's_barrier_eV": {"HSE06": 0.69, "DD-r²SCAN": 0.94, "HISS": 0.83, "r²SCAN": 0.47}, "emitted_light_eV": {"HSE06": 1.51, "DD-r²SCAN": 1.76, "HISS": 1.78, "r²SCAN": 1.09}, "its_width_at_0_K_eV": {"r²SCAN": 0.44}, "absorbed_light_that_frees_the_carrier_eV": {"HSE06": 3.16, "DD-r²SCAN": 3.41, "HISS": 3.68}, "doubts_on_the_cross_section": "The coupling is that of one of several orbitals of nearly the same energy, so the carrier's own may differ. An attractive centre often captures much faster through its hydrogen-like states.", "direct_multiphonon_cross_section_at_300_K_cm²": {"HSE06": 1.4e-20, "DD-r²SCAN": 3e-22, "HISS": 4.2e-22, "r²SCAN": 4.2e-19}, "its_range_among_the_hybrids_in_decades": 1.7, "in_HSE06": {"coupling_eV_per_u½Å": 0.017, "coupling_taken_at": "Ru_Ti(0)", "Sommerfeld_factor_at_300_K": 1.3, "coefficient_at_300_K_cm³_per_s": 9.2e-14, "cross_section_cm²": {"150 K": 7.6e-21, "450 K": 4.6e-20}, "its_activation_energy_near_300_K_eV": 0.06}}, "agreement_between_methods": {"the_level_lies": {"in the gap's upper half": "HSE06, DD-r²SCAN, HISS and r²SCAN"}, "the_lower_barrier_on_the_curves_is": {"the electron's": "HSE06, DD-r²SCAN, HISS and r²SCAN"}, "the_electron's_capture_is": {"inverted": "HSE06, DD-r²SCAN and HISS", "not inverted": "r²SCAN"}, "the_hole's_capture_is": {"inverted": "HSE06, DD-r²SCAN, HISS and r²SCAN"}, "range_of_λ_among_the_hybrids_as_percent_of_its_mean": 15}, "atoms_in_HSE06": {"orbital_that_takes_the_carrier": "By Löwdin's projections at x = 0.5 and one k-point, which can make like atoms differ, it has 66% on Ru1 (mostly d) and 7% on O1 (mostly p), and 1% on the half of the atoms that is furthest from the defect.", "bonds_and_near_distances_that_change_most_Å_from_0_to_-1": ["Ti3–O1 2.066 → 1.911", "Ti1–O2 1.990 → 1.876", "O3–Ti2 1.939 → 1.848", "O1–Ru1 1.904 → 1.993", "Ti3–O7 1.856 → 1.942", "Ti2–O8 1.922 → 2.000"], "columns": "atom | place at x = 0, in Å from the defect's middle | move to x = 1, in Å | moments at x = 0 and 1, in μB | Bader charges likewise", "nearest_atoms": ["Ru1 | 0.00 0.00 0.00 | 0.00 0.00 0.00 | 1.41 0.77 | 1.94 1.64", "O1 | -1.39 -1.30 -0.08 | -0.08 -0.05 0.03 | 0.18 0.05 | -1.25 -1.29", "O2 | 1.43 1.31 0.04 | 0.05 0.03 0.01 | 0.14 0.04 | -1.27 -1.28", "O3 | 0.00 -0.07 1.99 | 0.00 -0.01 0.05 | 0.04 0.00 | -1.28 -1.27", "O4 | -1.34 1.48 0.04 | 0.00 0.01 0.00 | 0.04 0.05 | -1.27 -1.29", "O5 | 1.37 -1.46 -0.05 | -0.02 -0.01 0.01 | 0.03 0.04 | -1.27 -1.28", "O6 | 0.02 0.08 -2.01 | -0.02 -0.01 -0.03 | 0.03 0.00 | -1.27 -1.27", "Sr1 | 2.74 -0.01 -1.93 | -0.01 -0.01 0.00 | 0.01 0.00 | 1.64 1.64", "Sr2 | -0.04 2.77 -1.92 | 0.00 -0.01 0.00 | 0.01 0.00 | 1.64 1.64", "Sr3 | -0.02 -2.77 -1.93 | -0.01 0.01 0.00 | 0.01 0.00 | 1.64 1.64", "Sr4 | 2.73 -0.01 1.99 | 0.00 0.00 0.00 | 0.01 0.00 | 1.64 1.64", "Sr5 | -0.03 2.74 1.98 | 0.01 0.00 0.01 | 0.01 0.00 | 1.64 1.64", "Sr6 | -2.79 0.00 -1.92 | 0.01 -0.01 0.01 | 0.01 0.00 | 1.64 1.64", "Sr7 | -0.03 -2.76 1.98 | 0.00 0.01 -0.01 | 0.01 0.00 | 1.64 1.64", "Ti1 | 2.76 2.79 0.05 | -0.03 -0.05 0.00 | 0.01 0.01 | 2.40 2.39", "Ti2 | -0.06 -0.02 3.93 | 0.02 0.01 -0.04 | 0.00 -0.01 | 2.40 2.39", "Ti3 | -2.82 -2.79 0.05 | 0.04 0.05 -0.01 | 0.01 0.01 | 2.40 2.40", "O7 | -4.04 -4.18 0.03 | 0.00 -0.03 0.02 | 0.00 0.00 | -1.33 -1.36", "O8 | 0.04 0.07 5.84 | 0.00 0.00 0.04 | 0.00 0.00 | -1.36 -1.37"]}, "curves_in_HSE06": {"columns": "x | Q in u½Å | the cell's energy in eV above its own minimum, of Ru_Ti(0) | of Ru_Ti(-1). Brackets mark a point that the curve leaves out, as one charge's electrons are changing their state there or before it, and a dash one that wasn't obtained.", "points": ["-2.14 | -3.01 | 2.622 | –", "-1.61 | -2.26 | 1.417 | –", "-1.07 | -1.51 | 0.610 | –", "-0.52 | -0.74 | 0.142 | (1.116)", "0.00 | 0.00 | 0.000 | 0.513", "0.25 | 0.35 | 0.032 | 0.293", "0.50 | 0.70 | 0.129 | 0.133", "0.75 | 1.05 | 0.290 | 0.034", "1.00 | 1.41 | (0.510) | 0.000", "1.51 | 2.12 | (1.044) | 0.153", "2.00 | 2.81 | – | 0.625", "2.46 | 3.46 | – | 1.414", "2.94 | 4.13 | – | 2.668"]}, "host_crystal": {"primitive_cell_Å": ["-5.5178 0.0000 0.0000", "0.0000 -5.5178 0.0000", "2.7589 2.7589 3.9129"], "supercell_matrix": [[-2, 1, 0], [-1, -1, 1], [2, 1, 3]], "nearest_image_Å": 12.3, "means_over_directions_in_r²SCAN": {"optical_permittivity": 5.65, "static_permittivity": 335.0, "mean_longitudinal_optical_phonon_meV": 91}, "masses_of_one_band_and_valley_in_HSE06": {"electron": {"density_of_states": 1.0, "harmonic_mean": 0.59}, "hole": {"density_of_states": 3.2, "harmonic_mean": 1.2}}}, "notes_on_the_results": {"notes_with_values_in_HSE06_unless_they_name_another_method": ["In HSE06, DD-r²SCAN and HISS the carrier changes its orbital on the defect between the minima. The curves keep to one orbital, so barriers beyond that change are less sure.", "In the search for starts, HSE06's perfect cell of this host gained energy by distorting, and a defect's two charges may take unequal parts of that gain."]}, "run_times": ["HSE06 relaxation and search for lower electronic states in our DFT code, 3 runs (130 atoms): 37 to 54 s each on one H100.", "HSE06 in our DFT code: both charges' relaxations, the points of both curves, and the searches for lower electronic states (130 atoms): 277 s on one H100.", "HSE06 relaxation of the perfect supercell, and band edges in the primitive cell, in our DFT code (130 atoms): 22 s on one H100.", "HSE06 electron–phonon couplings with the band edges in our DFT code (130 atoms): 194 s on one H100.", "DD-r²SCAN in our DFT code: both charges' relaxations, the points of both curves, and the searches for lower electronic states (130 atoms): 329 s on one H100.", "DD-r²SCAN relaxation of the perfect supercell, and band edges in the primitive cell, in our DFT code (130 atoms): 32 s on one H100.", "HISS in our DFT code: both charges' relaxations, the points of both curves, and the searches for lower electronic states (130 atoms): 485 s on one H100.", "HISS relaxation of the perfect supercell, and band edges in the primitive cell, in our DFT code (130 atoms): 38 s on one H100.", "r²SCAN in our DFT code: both charges' relaxations, the points of both curves, and the searches for lower electronic states (130 atoms): 1,127 s on 32 vCPUs (AMD EPYC 9755).", "r²SCAN relaxation of the perfect supercell, and band edges in the primitive cell, in our DFT code (130 atoms): 18 s on 32 vCPUs (Intel Xeon)."]}